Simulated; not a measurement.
{"formula": "VMoAs4", "space_group": "Cm", "property": "relaxed structure and formation energy", "method": {"name": "r²SCAN", "program": "dft", "known_error": "On magnetic metals in our tests, it missed measured formation enthalpies by 0.08 eV per atom and volumes by 2% on average. Its competing phases and elements may have used one too. Put on one zero, their energies agreed within 0.13 meV per atom in nine of ten, but about one magnetic run in fifty ended in another state."}, "notes": ["A learned potential took the relaxation's first steps, and DFT finished it. No distortion of lower symmetry was looked for, except any that an order of spins or orbitals brings, so the crystal may be unstable against one.", "The hull is built from a list of measured and predicted phases of these elements, in the same method. Most of those were relaxed by a learned potential and then loosely by DFT, which in a few left the potential's cell as it was.", "In our tests the cohesive energies of 22 transition metals missed by 0.4 eV per atom on average, and a compound carries its elements' errors in proportion.", "The states at the Fermi level are averaged over about 0.1 eV.", "A label such as As1 counts that element's sites, in the structure's order.", "The formation energy is relative to bcc V, bcc Mo and black As (not its usual form).", "Our list of phases has no other structure of this formula, so none was compared.", "r²SCAN can give a metal moments that are too large, or that the real one lacks, and can choose the wrong order."], "values": {"formation_energy_eV_per_atom": -0.353, "energy_above_hull_meV_per_atom": 0, "cohesive_energy_eV_per_atom": 3.98, "band_gap_eV": 0.0, "states_at_fermi_level_per_eV_per_atom": 0.27, "unenhanced_sommerfeld_coefficient_mJ_per_K2_per_mol_of_atoms": 0.64, "density_g_per_cm3": 7.46, "volume_Å3_per_atom": 16.56, "magnetic_order": "ferromagnetic", "kind_of_order_is_decided_in_this_method": true, "net_moment_μB_per_formula_unit": 0.7, "dimensions_of_bonding": 3, "is_polar": true, "nearest_neighbours_Å": {"As–As": 2.44, "V–As": 2.53, "Mo–As": 2.58}, "neighbours": {"V": "8 As at 2.53 to 2.68 Å, 1 Mo at 2.95 Å and 2 V at 3.31 Å", "Mo": "8 As at 2.58 to 2.69 Å, 1 V at 2.95 Å and 2 Mo at 3.31 Å", "As1": "3 As (1 at 2.44 and 2 at 2.74 Å), 1 V at 2.55 Å and 2 Mo at 2.58 Å", "As2": "3 As (1 at 2.44 and 2 at 2.74 Å), 2 V at 2.53 Å and 1 Mo at 2.61 Å", "As3": "3 Mo (2 at 2.63 and 1 at 2.69 Å), 2 V at 2.65 Å and 3 As (1 at 2.87 and 2 at 2.94 Å)", "As4": "3 V (2 at 2.62 and 1 at 2.68 Å), 2 Mo at 2.67 Å and 3 As (1 at 2.87 and 2 at 2.94 Å)"}, "lowest_mixture_of_other_formulas": [{"formula": "MoAs2", "space_group": "C2/m", "share_of_atoms": 0.5, "formation_energy_eV_per_atom": -0.267, "structure_is_from": "the Materials Project"}, {"formula": "VAs", "space_group": "Cmcm", "share_of_atoms": 0.333, "formation_energy_eV_per_atom": -0.658, "structure_is_from": "the Materials Project"}, {"formula": "As", "share_of_atoms": 0.167}], "energy_above_that_mixture_meV_per_atom": 0}, "structure": {"cell": {"a": 9.09, "b": 3.31, "c": 7.597, "beta": 119.64}, "sites": [["V", "2a", 0, 0, 0], ["Mo", "2a", 0.3126, 0, 0.3984], ["As", "2a", 0.013, 0, 0.6724], ["As", "2a", 0.3045, 0, 0.7371], ["As", "2a", 0.5581, 0, 0.2992], ["As", "2a", 0.7515, 0, 0.0933]], "relaxed_in": "r²SCAN", "before_relaxation": {"source": "a calculated one from the Open Quantum Materials Database", "space_group": "Cm", "cell": {"a": 9.15, "b": 3.31, "c": 7.612, "beta": 119.47}, "sites": [["V", "2a", 0, 0, 0], ["Mo", "2a", 0.3097, 0, 0.395], ["As", "2a", 0.0102, 0, 0.6702], ["As", "2a", 0.3049, 0, 0.7378], ["As", "2a", 0.5553, 0, 0.2981], ["As", "2a", 0.7491, 0, 0.0863]]}}, "notes_on_the_results": {"notes": ["Through its 8 As, V shares faces with 2 V and 1 Mo, edges with 6 Mo, and corners with 4 V. Through its 8 As, Mo shares faces with 1 V and 2 Mo, edges with 6 V, and corners with 4 Mo.", "The relaxed crystal is itself among the listed phases, one from OQMD.", "Its electrons could fill whole bands, but these overlap the next by at least 0.87 eV."]}, "run_times": {"relaxation_and_ground_state": ["The learned potential PET-OMat, first guess at the structure, which DFT may not use (6 atoms): 11 s on 4 vCPUs (AMD EPYC).", "r²SCAN single point, 3 runs (6 atoms): from 14 s (480 k-points, light settings) to 27 s (480 k-points, spin-polarised, light settings) on 4 vCPUs (AMD EPYC), summing to 58 s.", "r²SCAN single point, 16 runs (spin-polarised): from 12 s (6 atoms, 540 k-points, light settings) to 2.0 min (24 atoms, 288 k-points) on 16 vCPUs (AMD EPYC), summing to 10 min.", "r²SCAN relaxation, 2 runs (spin-polarised): 21 s (6 atoms, 400 k-points, 6 steps) and 78 s (12 atoms, 576 k-points, 5 steps) on 16 vCPUs (AMD EPYC).", "r²SCAN single point with band energies (6 atoms, 1,152 k-points, bands at 614 k-points, spin-polarised): 43 s on 16 vCPUs (AMD EPYC).", "Together these used 3.4 vCPU-hours."]}}